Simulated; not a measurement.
{"formula": "RbBaSbSe4", "space_group": "P2_1/m", "property": "Mössbauer parameters", "of": {"nucleus": "121Sb"}, "method": {"name": "r²SCAN+rVV10", "program": "dft", "known_error": "In our tests its isomer shifts missed 16 measured ones by 0.5 mm/s on average, and its quadrupole couplings missed 83 measured ones of various elements, three of them Sb's, by 10% in the median."}, "notes": ["The parameters are for atoms at rest. Velocities are for the γ ray of 37.13 keV. The coupling is eQVzz, for the ground level's tabulated quadrupole moment Q of −543 mb (Stone, IAEA, INDC(NDS)-0833, 2021).", "The isomer shift is against InSb, from the density at the nucleus by a straight line that is fitted to the measured shifts of 16 sites. In our tests that line put InSb itself at +0.47 mm/s, and not at zero. How well it ranks similar crystals hasn't been tested.", "Spin–orbit coupling is left out, which can move the gradients at and beside Sb. In our tests it moved some heavy elements' by next to nothing, and Bi's in Bi₂Se₃ by over half.", "The remaining notes are on the crystal's structure and ground state.", "The gap in r²SCAN+rVV10 is typically 20 to 30% too narrow, by our tests."], "structure": {"cell": {"a": 7.442, "b": 7.286, "c": 9.354, "beta": 107.61}, "sites": [["Rb", "2e", 0.2286, 0.25, 0.4323], ["Ba", "2e", 0.2639, 0.25, 0.9448], ["Sb", "2e", 0.7045, 0.25, 0.7999], ["Se", "2e", 0.8877, 0.25, 0.0715], ["Se", "2e", 0.9057, 0.25, 0.6335], ["Se", "4f", 0.4878, 0.5161, 0.7531]], "relaxed_in": "r²SCAN+rVV10", "starting_structure": "a calculated one from the Alexandria database"}, "values": {"sites": {"Sb": {"isomer_shift_mm_per_s": 1.87, "quadrupole_coupling_mm_per_s": -1.41, "Vzz_1e21_V_per_m2": 3.21, "asymmetry": 0.28, "Vzz_axis": "towards a neighbouring Se"}}}, "ground_state": {"method": "r²SCAN+rVV10", "program": "dft", "energy_above_hull_meV_per_atom": 13, "magnetic_order": "none"}, "notes_on_the_results": {"notes": ["By Löwdin's projections, Sb's valence shell holds 1.39 s and 2.64 p electrons, of which the p orbital along the axis of Vzz holds 0.87 electrons, and the two across it 0.88 each on average. These counts move charge from anions to cations, so they compare only between sites with like neighbours, and to about 0.03 electron. In our tests an imbalance of under 0.2 electron followed the gradient poorly. In a few test crystals an s electron was worth about −19 mm/s of shift, and a p electron +1."]}, "run_times": {"this_property": ["r²SCAN+rVV10 single point with electric field gradients (14 atoms, 90 k-points): 16 s on 16 vCPUs (Intel Xeon).", "r²SCAN+rVV10 single point (14 atoms, 90 k-points): 23 s on 16 vCPUs (Intel Xeon).", "Together these used 10 vCPU-minutes."]}}